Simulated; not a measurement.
{"formula": "HfNb3Mn8", "space_group": "Cm", "property": "magnetic ground state among collinear orders", "method": {"name": "r²SCAN", "program": "dft", "known_error": "On metals of V to Ni other than oxides and halides in our tests, it told rightly whether a magnet has a net moment or is an antiferromagnet in 82 of 96, made strong magnets' net moments 14% too large on average, and gave moments to 13 of 22 that have no magnetic order. Its competing phases and elements may have used any of our builds. Put on one zero, their energies agreed within 0.13 meV per atom in nine of ten, but about one magnetic run in fifty ended in another state."}, "notes": ["The moments are spins alone, and a site's is that within a sphere whose radius is about 0.4 of its atom's shortest bond.", "A label such as Nb1 counts that element's sites, in the structure's order.", "The values with spin–orbit coupling rest on a further run, with no atom moved and the spins started along c. All the others leave it out.", "Plain r²SCAN's moments in the antiferromagnetic metals that we tested were about right where the measured ones are large, but 1 to 2 μB too high where those are about 2 μB or less. Plain r²SCAN also gives moments, small or large, to many metals that have no magnetic order.", "r²SCAN's large moments on Mn made several metals' volumes over 5% too large in our tests."], "caution": "Some of these results are doubtful; see the notes after them.", "structure": {"cell": {"a": 8.659, "b": 5.125, "c": 8.097, "beta": 90.17}, "sites": [["Hf", "2a", 0, 0, 0], ["Nb", "2a", 0.006, 0, 0.3686], ["Nb", "2a", 0.317, 0, 0.8581], ["Nb", "2a", 0.3196, 0, 0.503], ["Mn", "2a", 0.4869, 0, 0.1886], ["Mn", "2a", 0.6578, 0, 0.9329], ["Mn", "2a", 0.6624, 0, 0.4333], ["Mn", "2a", 0.832, 0, 0.6819], ["Mn", "4b", 0.071, 0.2477, 0.6812], ["Mn", "4b", 0.2496, 0.2472, 0.1827]], "relaxed_in": "r²SCAN", "starting_structure": "a calculated one from the Alexandria database"}, "values": {"magnetic_order": "antiferromagnetic", "kind_of_order_is_decided_in_this_method": true, "net_moment_μB_per_formula_unit": 0.0, "site_moments_μB": {"Hf": [0.12, -0.12], "Nb1": [0.18, -0.18], "Nb3": [0.07, -0.07], "Nb2": [0.21, -0.21], "Mn3": [2.92, -2.92], "Mn2": [2.97, -2.97], "Mn6": [3.01, -3.01], "Mn1": [3.03, -3.03], "Mn5": [2.97, -2.97], "Mn4": [3.02, -3.02]}, "with_spin_orbit": {"sizes_of_spin_moments_μB": {"Nb": {"from": 0.07, "to": 0.21}, "Mn": {"from": 2.92, "to": 3.03}}}, "without_it_on_the_same_k_points": {"sizes_of_spin_moments_μB": {"Nb": {"from": 0.07, "to": 0.21}, "Mn": {"from": 2.92, "to": 3.03}}}, "list_of_orders": [{"order": "spins opposed in 8/9 of the Mn–Mn pairs at 2.50 Å and none at 2.60 Å (0.2 μB on only 1/3 of the Nb)", "energy_meV_per_magnetic_atom": -31}, {"order": "spins opposed in 2/3 of the Mn–Mn pairs at 2.50 Å, none at 2.60 Å, all of the Mn–Nb pairs at 2.83 Å and all at 2.85 Å (0.6 μB on Nb)", "energy_meV_per_magnetic_atom": 0}, {"order": "spins opposed in 2/3 of the Mn–Mn pairs at 2.50 Å, 1/3 at 2.60 Å and 2/3 of the Mn–Nb pairs at 2.85 Å", "energy_meV_per_magnetic_atom": 11.1}]}, "ground_state": {"method": "r²SCAN", "program": "dft", "energy_above_hull_meV_per_atom": 0}, "notes_on_the_results": {"notes": ["By their coarse meshes of k-points, the list's energies can be several meV off.", "The crystal's relaxation began in space group P3m1 with 12 atoms in the primitive cell, and didn't keep that symmetry.", "Spins are opposed in all of the Mn1–Mn6 pairs at 2.41 Å and in all of the Mn4–Mn5 pairs at 2.43 Å.", "This is the lowest state found from 51 collinear starts. The list's distances and energies, per Mn, are from rougher runs with fewer k-points, on the structure relaxed from parallel spins. The order that ends lowest has 8/9 of Mn–Mn at 2.50 Å, none at 2.60 Å and 2/3 of Mn–Nb at 2.85 Å opposed. With the two compared states relaxed and with the full k-points, this state lies 79 meV per Mn below the state that parallel spins led to. Some spins of a parallel start turned over by themselves, so there is no relaxed parallel state to compare with. The list leaves out further states, from +23 up.", "By our own fit to the orders' energies, the couplings compete. So a non-collinear order, which this search leaves out, may be lower.", "This order ends lower than any in the list, after a relaxation that strains the crystal by up to 2.2% and shifts atoms by up to 0.14 Å."]}}